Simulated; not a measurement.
{"formula": "ZrPdCuZn", "space_group": "F-43m", "property": "orbital make-up of the electronic states", "method": {"name": "r²SCAN, with Löwdin's projections of the states", "program": "our DFT code", "known_error": "In our tests on 61 crystals, our DFT code and VASP agreed within 0.05 eV on a centre and 1 point on a share nine times in ten, but another choice of orbitals often changes a share by 10 to 60% of itself, and typically moves a centre by 0.1 eV, or by 0.3 for an early metal's d and 0.7 for a metal's p."}, "notes": ["Our DFT code projects the states on free atoms' orbitals, made orthogonal by Löwdin's method, and our own script averages over energy, so counts and shares are approximate.", "A shell's centre is the mean energy of the middle 80% of its filled states, over all its element's atoms, and its marks are the means around their 10% and 90% points. Its count includes its share of the bonds, so a formally empty shell has one too.", "In our tests against measurement (in arXiv:1505.05245 and arXiv:2007.11150), r²SCAN put the d states of Zn and Cd 1.6 to 3.2 eV too high.", "Energies are from the Fermi level, and states are counted down to −12 eV, or −17 for Zr 4d and Zn 3d. A shell may have gaps between its marks, so its centre is a mean and needn't be a level. Weight in a distant band can pull a mark far out, and the centre too.", "Densities of states are of both spins, and are converged to about 5%, except beside narrow peaks and in dips. Those at the Fermi level are averaged over about 0.1 eV, so beside a steep edge they take in its tail.", "The rest of the states lies in shells that aren't named, such as most elements' outer s, or in no orbital, as between the atoms. Most metals' empty p shells aren't projected on, so their neighbours' counts and shares take in part of that weight."], "values": {"filled_shells": {"Zr 4d": {"electrons_per_atom": 3.3, "centre_eV": -2.44, "lower_mark_eV": -5.4, "upper_mark_eV": -0.2}, "Pd 4d": {"electrons_per_atom": 9.3, "centre_eV": -3.65, "lower_mark_eV": -5.0, "upper_mark_eV": -2.3}, "Cu 3d": {"electrons_per_atom": 9.7, "centre_eV": -3.27, "lower_mark_eV": -4.1, "upper_mark_eV": -2.5}, "Zn 3d": {"electrons_per_atom": 10.0, "centre_eV": -7.16, "lower_mark_eV": -7.3, "upper_mark_eV": -6.8}}, "states_at_the_fermi_level_per_eV_per_atom": 0.7, "mean_states_per_eV_per_atom_in_ranges_from_the_fermi_level": {"−1.5 to 0 eV": 0.56, "−0.3 to 0 eV": 0.64, "0 to 0.3 eV": 0.67, "0 to 1.5 eV": 0.34}, "shares_at_the_fermi_level_percent": {"Zr 4d": 58, "Pd 4d": 10, "Cu 3d": 8, "the rest": 23}, "states_at_the_fermi_level_per_eV_per_atom_of_its_element": {"Zr 4d": 1.62, "Pd 4d": 0.28, "Cu 3d": 0.22, "Zn 3d": 0.011}}, "structure": {"cell": {"a": 6.297}, "sites": [["Zr", "4a", 0, 0, 0], ["Pd", "4c", 0.25, 0.25, 0.25], ["Cu", "4d", 0.75, 0.75, 0.75], ["Zn", "4b", 0.5, 0.5, 0.5]], "relaxed_in": "r²SCAN", "starting_structure": "a calculated one from the Open Quantum Materials Database"}, "ground_state": {"method": "r²SCAN", "program": "our DFT code", "energy_above_hull_meV_per_atom": 65, "magnetic_order": "none"}, "notes_on_the_results": {"notes": ["Within 1.5 eV of the Fermi level the density of states, per eV and atom and averaged over about 0.1 eV, is highest (0.72) at +0.10 eV. It stays above half of that from −1.43 to +0.42 eV. Within 1.5 eV of the Fermi level it is lowest (0.16) at +0.75 eV."]}, "run_times": {"this_property": ["Our DFT code, r²SCAN single point with density of states (4 atoms, 10×10×10 k-mesh, 18×18×18 k-mesh for the density of states): 19 s on 4 vCPUs (AMD EPYC)."]}}